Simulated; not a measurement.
{"formula": "Rb2MgO2", "space_group": "Ibam", "property": "effective masses", "method": {"name": "r²SCAN without spin–orbit coupling or phonons, as the bare bands' conductivity masses, averaged over each edge's carriers at 300 K", "program": "The DFT code and BoltzTraP2 26.3.1", "known_error": "In our tests against HSE06 with spin–orbit coupling, r²SCAN's mean masses were 8% off for the electrons of 12 semiconductors and 13% off for the holes of nine, which were mostly too light."}, "notes": ["A carrier's mass is the harmonic mean over directions.", "The distance to the next band is the least at one k-point, among the states within 0.1 eV of the edge.", "Coordinates of k are in the reciprocal axes of the conventional cell.", "The remaining notes are on the crystal's structure and ground state.", "The gap in r²SCAN is typically 20 to 30% too narrow, by our tests."], "values": {"electron_mass_mₑ": 0.37, "electron_masses_by_direction_mₑ": {"along a": 0.35, "along c": 0.35, "along b": 0.4}, "electron_density_of_states_mass_mₑ": 0.36, "effective_density_of_conduction_states_at_300_K_per_cm3": 5.4e+18, "conduction_bottom_at": "Γ", "distance_to_the_next_conduction_band_eV": 2.49, "hole_mass_mₑ": 2.4, "hole_masses_by_direction_mₑ": {"along b": 1.6, "along c": 2.7, "along a": 4.0}, "hole_density_of_states_mass_mₑ": 2.4, "effective_density_of_valence_states_at_300_K_per_cm3": 9.6e+19, "valence_top_at": "zone-boundary point k = (0, 1, 0)", "distance_to_the_next_valence_band_eV": 0.3}, "structure": {"cell": {"a": 6.291, "b": 10.967, "c": 5.494}, "sites": [["Rb", "8j", 0.1396, 0.345, 0], ["Mg", "4a", 0, 0, 0.25], ["O", "8j", 0.1694, 0.0908, 0]], "relaxed_in": "r²SCAN", "starting_structure": "a calculated one from the Materials Project"}, "ground_state": {"method": "r²SCAN", "program": "dft", "energy_above_hull_meV_per_atom": 3, "magnetic_order": "none"}, "notes_on_the_results": {"notes": ["The remaining notes are on the crystal's structure and ground state.", "The crystal's relaxation began in space group Pbcn with 20 atoms in the primitive cell, and ended within 0.03 Å of the higher symmetry of space group Ibam."]}, "run_times": {"this_property": ["r²SCAN single point with band energies, 2 runs (10 atoms, 72 k-points): 10 s (bands at 41 k-points) and 11 s (bands at 58 k-points) on 4 vCPUs (Intel Xeon).", "r²SCAN single point with band energies, 4 runs (10 atoms, 72 k-points): from 6 s (bands at 320 k-points) to 9 s (bands at 121 k-points) on 16 vCPUs, summing to 30 s.", "BoltzTraP2, band interpolation and Boltzmann transport (10 atoms, 5 bands, 370 irreducible k-points): 21 s on 4 vCPUs (Intel Xeon).", "Together these used 11 vCPU-minutes."]}}